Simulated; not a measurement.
{"formula": "Cu2MoO5", "space_group": "C2/m", "property": "electronic permittivity and Born charges", "method": {"name": "HSE06 perturbation theory, with the ions held, on the structure from r²SCAN, in its magnetic order and averaged over that order's domains", "program": "dft", "known_error": "In our tests of HSE06 on 15 magnetic insulators, beside four in which it gave no value or didn't finish, the electronic permittivity was typically 6% from the measured one, and no crystal's mean error was much over 10%, except in two compounds of Eu, whose values were 20 and 51% too high."}, "notes": ["The indices and the reflectance, at normal incidence, hold well below the gap and above the vibrations, and the polarisability is by Clausius and Mossotti's relation. A single permittivity is a mean over directions, and the single index and the reflectance follow from the mean electronic permittivity. The principal indices are listed lowest first, and the birefringence is their spread.", "Tensors have x along a and y in the plane of a and b, and a Born tensor is that of the atom at its site's listed position, with a row for each direction of the field. An element's sites are numbered in the structure's order.", "The structure's stability wasn't tested in HSE06.", "The remaining notes are on the crystal's structure and ground state.", "r²SCAN can choose the wrong magnetic order, or give one to a crystal that really has none."], "caution": "Some of these results are doubtful; see the notes after them.", "values": {"electronic_permittivity": 4.05, "refractive_index": 2.01, "principal_refractive_indices": [1.92, 2.027, 2.088], "birefringence": 0.168, "reflectance_below_the_gap": 0.113, "electronic_polarisability_Å3_per_formula_unit": 12.8, "electronic_permittivity_tensor": [[3.86, 0, 0.29], [0, 4.11, 0], [0.29, 0, 4.19]], "born_charges_e": [{"site": "Cu1", "mean": 2.26, "tensor": [[2.5, 0.36, 0.48], [0.26, 2.36, -0.58], [0.28, 0.13, 1.91]]}, {"site": "Cu2", "mean": 2.38, "tensor": [[2.01, 0, 0.28], [0, 2.48, 0], [0.18, 0, 2.66]]}, {"site": "Mo", "mean": 4.44, "tensor": [[3.94, 0, -0.07], [0, 4.58, 0], [0.35, 0, 4.81]]}, {"site": "O1", "mean": -1.93, "tensor": [[-2.16, 0, -0.1], [0, -2.12, 0], [0.18, 0, -1.52]]}, {"site": "O2", "mean": -1.87, "tensor": [[-0.82, 0, -0.69], [0, -0.77, 0], [-0.97, 0, -4.0]]}, {"site": "O3", "mean": -1.55, "tensor": [[-2.29, 0, 1.26], [0, -0.86, 0], [1.13, 0, -1.51]]}, {"site": "O4", "mean": -1.87, "tensor": [[-1.59, 0.78, -0.57], [0.85, -2.83, 0.83], [-0.57, 0.69, -1.18]]}]}, "structure": {"cell": {"a": 9.503, "b": 6.498, "c": 8.078, "beta": 121.24}, "sites": [["Cu", "4e", 0.25, 0.25, 0], ["Cu", "4i", 0.0578, 0, 0.1991], ["Mo", "4i", 0.4088, 0, 0.69], ["O", "4i", 0.1549, 0, 0.0345], ["O", "4i", 0.2585, 0, 0.4408], ["O", "4i", 0.3184, 0, 0.8298], ["O", "8j", 0.036, 0.2748, 0.7525]], "relaxed_in": "r²SCAN", "starting_structure": "a calculated one from the Open Quantum Materials Database"}, "ground_state": {"method": "r²SCAN", "program": "dft", "energy_above_hull_meV_per_atom": 31, "magnetic_order": "antiferromagnetic", "kind_of_order_is_decided_in_this_method": false}, "notes_on_the_results": {"notes": ["Where the gap without exact exchange is narrow or closed, as it is here, HSE06's electronic permittivity can be far off.", "The remaining notes are on the crystal's structure and ground state.", "The magnetic order is undecided, since the lowest states are too close to rank with confidence.", "The gap depends on the order: in r²SCAN and on the same k-points, another state, with a net moment of 1.0 μB per formula unit, has a gap that is 0.08 eV narrower.", "In its magnetic order, a distortion shifts atoms by up to 0.02 Å, which is averaged out in the structure that is given.", "Without a U, the gap in r²SCAN of a compound with moments on an open d shell can be several times too narrow."]}, "run_times": {"this_property": ["HSE06 single point (32 atoms, 24 k-points, spin-polarised): 24 min on 16 vCPUs (AMD EPYC).", "HSE06 DFPT permittivity and Born charges with their ground state (32 atoms, 24 k-points, spin-polarised): 44 min on 32 vCPUs (AMD EPYC).", "Together these used 30 vCPU-hours."]}}